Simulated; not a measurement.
{"material": "amorphous SiO₂/largely crystalline HfO₂ with an oxide layer of 50% Mo and 50% Zr", "family": "dipole layers between amorphous silica and largely crystalline hafnia", "design": {"dopant": "Zr", "codopant": "Mo", "share": 50}, "added_cations_1e14_per_cm2": {"Mo": 3.63, "Zr": 3.63}, "method": "Learned potentials made this structure. NEP89 quenched the two films, and PET-MAD relaxed them, and then, with every mass set to 25 u, melted the middle of the stack at 5000 K, held it at 3200 K for 4.5 ps, cooled it to 1400 K in 9 ps and then to 100 K, and relaxed it. r²SCAN at 500 eV (PAW, Γ point, dipole correction) then relaxed it for up to 12 steps, towards 0.12 eV/Å. Atoms tagged 0 stayed where the potentials put them, and those tagged 2 moved as one body. The undoped stacks' and crystalline oxides' values were calculated beforehand in the DFT code, with the same PAW files. A threshold shift is the vacuum step of a blank, which is the same stack with a layer of HfO₂, less this stack's.", "check_against_measurements": "This method missed its check: for six elements, differences between mean shifts were 0.32 V off, where 0.25 was allowed and predicting no change gives 0.44. That supports a large change's direction, and not its size. The other quantities are unchecked. No measured shift was compared for Mo. No measured shift was compared for Zr.", "limits": "There is no silicon channel, gate metal or fixed charge, and the layer was put at the interface by hand. The potentials have no explicit long-range electrostatics. PET-MAD's energies favour large dipoles more than r²SCAN's do, so it probably exaggerates differences between layers. The slab's free faces can set its gap. The melt's height is fixed by an assumed volume for each oxide, which the added thickness mostly repeats.", "note": "This is one small glass. Its step scatters from glass to glass by 0.6 to 1.2 V, depending on the layer, so only the mean of many is a prediction. A state's shares are as the DFT code divides it among the atoms, and another division would give other shares.", "zero_of_the_shifts": "The blank only adds HfO₂ to HfO₂, which should shift nothing, yet its vacuum step lies 0.26 ± 0.05 V from that of the stack with no layer, for an unknown cause. So the zero of these shifts is unsure by about that much, and those from the blank were mostly more negative than the measured ones. This layer's mean shift is negative from the blank and positive from the stack with no layer, so the calculation doesn't show which way it moves a threshold.", "threshold_shift_of_all_cells_V": {"mean": -0.153, "standard_error": 0.071, "cells": 123, "mean_from_the_stack_with_no_layer": 0.115}, "r2SCAN": {"vacuum_step_hafnia_less_silica_eV": -1.523, "slab_gap_eV": 2.169, "highest_filled_state_shares": {"O": 0.94, "Si": 0.0, "Hf": 0.05, "Mo": 0.0, "Zr": 0.0}, "lowest_empty_state_shares": {"O": 0.36, "Si": 0.0, "Hf": 0.04, "Mo": 0.58, "Zr": 0.01}, "threshold_shift_V": -0.383, "largest_force_left_eV_per_angstrom": 0.485, "dopants": {"Mo": {"effective_coordination_number": 4.75, "oxygen_bond_angstrom": 1.851, "share_of_its_oxygens_on_Si": 0.14, "share_of_its_oxygens_on_Hf": 0.62}, "Zr": {"effective_coordination_number": 4.98, "oxygen_bond_angstrom": 2.055, "share_of_its_oxygens_on_Si": 0.23, "share_of_its_oxygens_on_Hf": 0.64}}, "Si_O_Si_bridges": 44, "oxygens_on_one_Si": 8, "O_O_bonds": 0}, "structure_from_the_learned_potentials": {"cell_angstrom": [10.5, 10.5, 30.0], "elements": "O O O O O Si O Si O O O O Si O Si O Si O Si O O O O Si O Si Si Si O Si O O O Si O Si Si O Si Si O O Si O O Si O Si O O O O O O O Si Si O O O O Si O O O O O O Si O O Si O Hf O O O O Hf Hf O O Hf O O Hf O O Hf O Hf O O O O O Hf O Hf O O O O O O O Hf O O O Hf Hf Hf O O Hf O Hf Hf O O O Hf Hf Hf O O O O O O Hf Hf Hf O O Hf O O O O O O Hf Mo O O O O O O O O Mo O O O O O O Zr Zr O O Mo Zr O O Zr Mo O O", "tags": "0001011101010110011000000001011011100000001011011100110001011111101111011222212112112211212122221211222212212112211212122211112221121112111112121111111111111111111111111111", "positions_angstrom": [[1.98, 3.914, 7.958], [7.871, 2.614, 8.075], [5.545, 5.747, 6.58], [5.123, 7.967, 10.329], [4.013, 0.08, 5.999], [1.309, 1.504, 12.047], [5.964, 5.484, 10.205], [0.76, 4.58, 11.786], [9.98, 6.447, 5.198], [7.483, 3.459, 12.956], [4.756, 4.007, 8.347], [6.964, 9.768, 9.789], [0.583, 4.335, 8.687], [0.679, 6.985, 15.287], [2.995, 9.729, 12.257], [0.914, 9.46, 8.937], [7.845, 2.907, 6.46], [9.884, 4.666, 12.634], [2.007, 10.488, 9.554], [8.814, 4.104, 5.939], [8.344, 1.584, 5.625], [6.611, 7.559, 8.257], [1.002, 4.284, 5.544], [5.262, 9.753, 6.616], [1.362, 9.98, 6.423], [8.335, 0.04, 6.147], [10.143, 5.045, 6.038], [8.817, 4.033, 13.744], [5.351, 8.254, 5.992], [8.01, 8.311, 12.567], [9.523, 2.889, 14.659], [2.798, 0.661, 8.251], [8.772, 9.308, 11.539], [8.019, 0.001, 10.749], [3.795, 4.223, 13.595], [9.176, 7.733, 5.836], [5.084, 4.227, 6.778], [10.095, 8.07, 7.133], [2.203, 3.553, 6.37], [0.196, 9.522, 7.488], [6.27, 3.27, 6.21], [4.989, 9.603, 8.202], [3.484, 5.112, 12.273], [9.394, 0.018, 7.402], [9.018, 0.849, 9.818], [5.046, 4.166, 9.955], [2.123, 1.965, 6.064], [5.701, 6.736, 11.202], [7.305, 1.085, 11.732], [5.797, 2.953, 10.746], [6.756, 10.362, 6.487], [8.835, 9.25, 5.218], [4.56, 6.344, 12.288], [4.521, 9.397, 12.657], [10.26, 2.956, 8.86], [2.582, 0.539, 6.652], [6.294, 7.138, 6.709], [2.844, 9.594, 10.64], [7.734, 7.048, 6.028], [7.118, 7.158, 11.854], [8.356, 3.236, 10.567], [7.189, 2.704, 11.561], [9.003, 7.735, 13.646], [1.386, 3.107, 12.048], [1.258, 1.097, 10.466], [10.331, 5.324, 7.64], [3.675, 4.378, 10.813], [0.65, 4.938, 10.191], [8.873, 2.373, 9.312], [1.923, 5.584, 12.35], [3.7, 4.014, 5.961], [5.928, 8.726, 9.17], [6.99, 6.58, 18.59], [1.841, 7.452, 23.274], [5.338, 0.769, 24.802], [0.09, 1.082, 22.976], [5.337, 3.576, 24.74], [6.966, 9.288, 13.35], [8.841, 2.202, 23.27], [7.322, 9.957, 17.051], [3.67, 9.757, 15.121], [1.838, 0.769, 24.797], [5.362, 6.516, 19.602], [2.06, 8.907, 16.824], [5.342, 8.829, 24.748], [5.341, 7.453, 23.279], [6.963, 2.633, 16.071], [0.435, 3.152, 18.887], [3.591, 10.118, 24.374], [8.747, 10.383, 21.024], [0.092, 10.12, 24.372], [2.032, 5.024, 20.972], [3.59, 1.084, 22.982], [8.841, 6.017, 24.8], [5.336, 6.016, 24.802], [7.094, 8.861, 22.797], [3.304, 0.313, 16.832], [0.09, 6.336, 22.98], [10.357, 9.361, 20.637], [10.308, 8.218, 18.884], [1.839, 6.016, 24.795], [3.59, 6.336, 22.98], [1.837, 3.576, 24.735], [7.09, 6.337, 22.987], [5.645, 4.918, 20.719], [3.584, 3.606, 22.785], [0.088, 4.865, 24.364], [0.243, 5.693, 19.604], [0.09, 8.856, 22.794], [8.568, 4.914, 20.252], [10.435, 3.932, 20.725], [3.586, 4.866, 24.366], [5.339, 2.202, 23.273], [8.911, 2.592, 21.143], [1.724, 7.689, 21.005], [7.092, 10.119, 24.378], [1.74, 10.356, 20.92], [1.839, 2.201, 23.266], [7.003, 9.472, 20.814], [1.843, 8.827, 24.743], [8.839, 3.578, 24.738], [0.085, 3.607, 22.781], [3.524, 9.394, 20.613], [0.049, 9.55, 17.277], [8.869, 6.696, 19.197], [8.755, 8.422, 16.727], [7.088, 3.61, 22.787], [7.09, 1.087, 22.988], [8.842, 8.828, 24.752], [1.84, 6.242, 17.907], [7.213, 9.31, 18.848], [7.088, 4.867, 24.371], [7.11, 3.482, 20.665], [1.692, 1.387, 19.425], [8.795, 7.746, 20.995], [8.845, 0.77, 24.799], [0.554, 4.717, 17.576], [1.739, 2.522, 21.12], [5.57, 7.76, 21.115], [6.128, 9.009, 15.767], [3.234, 6.977, 15.139], [3.599, 8.86, 22.792], [3.699, 5.306, 19.295], [8.841, 7.455, 23.28], [5.447, 9.828, 14.239], [9.036, 0.472, 16.547], [9.433, 5.744, 17.276], [2.103, 8.714, 13.215], [3.605, 7.726, 19.381], [3.326, 2.569, 18.998], [2.673, 0.785, 12.62], [3.901, 2.19, 16.098], [5.22, 10.329, 20.778], [2.154, 6.377, 19.707], [5.716, 0.972, 14.33], [3.093, 10.435, 18.798], [0.35, 9.629, 15.179], [0.094, 0.2, 18.962], [0.164, 1.013, 13.064], [1.585, 4.114, 16.018], [3.769, 3.629, 20.605], [3.463, 4.064, 15.519], [5.506, 0.695, 17.307], [4.961, 4.32, 16.87], [5.713, 2.63, 17.176], [9.169, 6.891, 15.413], [1.385, 1.017, 16.683], [8.352, 5.241, 14.708], [10.421, 1.132, 15.067], [2.029, 8.2, 15.044], [5.357, 2.46, 21.196], [6.568, 2.912, 18.753]]}, "structure_after_r2SCAN": {"cell_angstrom": [10.5, 10.5, 30.0], "elements": "O O O O O Si O Si O O O O Si O Si O Si O Si O O O O Si O Si Si Si O Si O O O Si O Si Si O Si Si O O Si O O Si O Si O O O O O O O Si Si O O O O Si O O O O O O Si O O Si O Hf O O O O Hf Hf O O Hf O O Hf O O Hf O Hf O O O O O Hf O Hf O O O O O O O Hf O O O Hf Hf Hf O O Hf O Hf Hf O O O Hf Hf Hf O O O O O O Hf Hf Hf O O Hf O O O O O O Hf Mo O O O O O O O O Mo O O O O O O Zr Zr O O Mo Zr O O Zr Mo O O", "tags": "0001011101010110011000000001011011100000001011011100110001011111101111011222212112112211212122221211222212212112211212122211112221121112111112121111111111111111111111111111", "positions_angstrom": [[1.98, 3.914, 7.958], [7.871, 2.614, 8.075], [5.545, 5.747, 6.58], [5.244, 8.072, 10.386], [4.013, 0.08, 5.999], [1.26, 1.634, 11.934], [5.948, 5.52, 10.108], [0.767, 4.718, 11.737], [9.98, 6.447, 5.198], [7.494, 3.554, 12.925], [4.756, 4.007, 8.347], [7.015, 9.86, 9.676], [0.583, 4.335, 8.687], [0.661, 7.226, 15.292], [3.099, 9.937, 12.265], [0.914, 9.46, 8.937], [7.845, 2.907, 6.46], [9.865, 4.841, 12.528], [2.007, 10.509, 9.542], [8.814, 4.104, 5.939], [8.344, 1.584, 5.625], [6.611, 7.559, 8.257], [1.002, 4.284, 5.544], [5.262, 9.753, 6.616], [1.362, 9.98, 6.423], [8.335, 0.04, 6.147], [10.143, 5.045, 6.038], [8.807, 4.244, 13.652], [5.351, 8.254, 5.992], [8.104, 8.176, 12.463], [9.624, 3.179, 14.573], [2.798, 0.661, 8.251], [8.669, 9.382, 11.56], [7.984, 0.072, 10.734], [3.815, 4.406, 13.552], [9.176, 7.733, 5.836], [5.084, 4.227, 6.778], [10.095, 8.07, 7.133], [2.203, 3.553, 6.37], [0.196, 9.522, 7.488], [6.27, 3.27, 6.21], [4.989, 9.603, 8.202], [3.5, 5.25, 12.208], [9.394, 0.018, 7.402], [9.042, 0.901, 9.859], [5.024, 4.205, 9.936], [2.123, 1.965, 6.064], [5.794, 6.753, 11.132], [7.245, 1.142, 11.716], [5.758, 3.018, 10.774], [6.756, 10.362, 6.487], [8.835, 9.25, 5.218], [4.635, 6.433, 12.228], [4.67, 9.838, 12.644], [10.26, 2.956, 8.86], [2.582, 0.539, 6.652], [6.294, 7.138, 6.709], [2.891, 9.712, 10.664], [7.734, 7.048, 6.028], [7.301, 7.019, 11.666], [8.325, 3.284, 10.544], [7.168, 2.769, 11.551], [9.306, 7.687, 13.368], [1.375, 3.235, 11.985], [1.273, 1.179, 10.382], [10.331, 5.324, 7.64], [3.659, 4.475, 10.777], [0.659, 5.022, 10.142], [8.866, 2.404, 9.314], [1.939, 5.724, 12.292], [3.7, 4.014, 5.961], [5.98, 8.771, 9.148], [6.982, 7.128, 18.391], [1.852, 7.956, 23.054], [5.349, 1.273, 24.582], [0.101, 1.586, 22.756], [5.348, 4.08, 24.52], [6.938, 8.763, 13.472], [8.852, 2.706, 23.05], [7.331, 10.344, 16.754], [3.834, 10.042, 15.07], [1.849, 1.273, 24.577], [5.342, 6.994, 19.372], [2.116, 9.2, 16.714], [5.353, 9.333, 24.528], [5.353, 7.957, 23.059], [7.037, 3.043, 15.858], [0.43, 3.545, 18.691], [3.602, 10.621, 24.154], [8.832, 10.837, 20.823], [0.103, 10.623, 24.152], [2.043, 5.515, 20.792], [3.601, 1.587, 22.762], [8.852, 6.52, 24.58], [5.347, 6.519, 24.582], [7.106, 9.365, 22.577], [3.422, 0.794, 16.608], [0.101, 6.839, 22.76], [10.43, 9.796, 20.415], [10.338, 8.595, 18.676], [1.85, 6.519, 24.575], [3.601, 6.84, 22.76], [1.848, 4.08, 24.515], [7.101, 6.841, 22.767], [5.655, 5.39, 20.46], [3.595, 4.109, 22.565], [0.099, 5.369, 24.144], [0.243, 6.11, 19.415], [0.101, 9.36, 22.574], [8.556, 5.375, 20.049], [10.435, 4.361, 20.516], [3.598, 5.37, 24.146], [5.35, 2.705, 23.053], [8.909, 3.057, 20.933], [1.674, 8.162, 20.787], [7.103, 10.623, 24.158], [1.81, 10.827, 20.715], [1.85, 2.705, 23.046], [7.108, 9.918, 20.565], [1.855, 9.331, 24.523], [8.85, 4.081, 24.518], [0.096, 4.111, 22.561], [3.617, 9.873, 20.386], [0.08, 9.867, 17.075], [8.859, 7.119, 18.991], [8.782, 8.767, 16.463], [7.1, 4.114, 22.567], [7.102, 1.59, 22.768], [8.853, 9.332, 24.532], [1.817, 6.665, 17.728], [7.402, 9.879, 18.593], [7.1, 5.37, 24.151], [7.109, 3.945, 20.439], [1.732, 1.832, 19.234], [8.784, 8.226, 20.767], [8.856, 1.274, 24.579], [0.555, 5.11, 17.405], [1.732, 2.999, 20.912], [5.558, 8.242, 20.882], [6.042, 8.974, 15.915], [3.194, 7.058, 15.178], [3.61, 9.363, 22.572], [3.682, 5.779, 19.065], [8.853, 7.959, 23.06], [5.616, 9.749, 14.296], [9.124, 0.766, 16.274], [9.39, 6.081, 17.126], [2.314, 8.83, 13.211], [3.586, 8.195, 19.175], [3.324, 3.051, 18.816], [2.583, 0.94, 12.62], [3.98, 2.685, 15.989], [5.316, 10.791, 20.512], [2.14, 6.837, 19.513], [6.459, 0.712, 14.561], [3.167, 10.923, 18.567], [0.501, 9.813, 14.978], [0.192, 0.576, 18.711], [0.027, 1.183, 12.857], [1.643, 4.486, 15.919], [3.778, 4.127, 20.392], [3.509, 4.702, 15.445], [5.578, 1.106, 17.096], [5.097, 4.785, 16.717], [5.785, 3.062, 16.963], [9.127, 7.136, 15.264], [1.465, 1.346, 16.354], [8.297, 5.458, 14.585], [10.485, 1.411, 14.856], [2.025, 8.414, 15.033], [5.354, 2.952, 20.984], [6.639, 3.31, 18.548]]}, "run_times": ["melt and quench of 2 cells with the learned potential PET-MAD, 64 runs (172 atoms): 2,144 to 6,633 s each on 4 vCPUs (AMD EPYC, Intel Xeon).", "r²SCAN relaxation, 127 runs (172 atoms): 118 to 975 s each on 16 vCPUs (AMD EPYC, Intel Xeon).", "HSE06 single point, 4 runs (172 atoms): 532 to 841 s each on 16 vCPUs (AMD EPYC)."]}